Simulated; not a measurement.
{"formula": "K2NaBrF2", "space_group": "P4/mmm", "property": "orbital make-up of the electronic states", "method": {"name": "r²SCAN, with Löwdin's projections of the states", "program": "our DFT code", "known_error": "In our tests on 61 crystals, our DFT code and VASP agreed within 0.05 eV on a centre and 1 point on a share nine times in ten, but another choice of orbitals often changes a share by 10 to 60% of itself, and typically moves a centre by 0.1 eV, or by 0.3 for an early metal's d and 0.7 for a metal's p."}, "notes": ["Our DFT code projects the states on free atoms' orbitals, made orthogonal by Löwdin's method, and our own script averages over energy, so counts and shares are approximate.", "A shell's centre is the mean energy of the middle 80% of its filled states, over all its element's atoms, and its marks are the means around their 10% and 90% points. Its count includes its share of the bonds, so a formally empty shell has one too.", "What a shell has below the lowest energy that is counted, as in the 2s bands of N, O and F, is left out, so its count can be short.", "Energies are from the valence-band top, and states are counted down to −12 eV, or −17 for K 3p. A shell may have gaps between its marks, so its centre is a mean and needn't be a level. Weight in a distant band can pull a mark far out, and the centre too.", "The shares of the highest filled and the lowest empty state are means over any states that are degenerate with them. Those within 0.3 eV can differ, since a flatter band nearby can outweigh that state.", "These states are calculated without spin–orbit coupling, which would split Br 4p.", "The remaining notes are on the crystal's structure and ground state.", "The gap of a halide in r²SCAN is typically 25 to 35% too narrow, by our tests."], "caution": "Some of these results are doubtful; see the notes after them.", "values": {"filled_shells": {"K 3p": {"electrons_per_atom": 6.0, "centre_eV": -11.31, "lower_mark_eV": -11.6, "upper_mark_eV": -11.2}, "Br 4p": {"electrons_per_atom": 5.8, "centre_eV": -0.48, "lower_mark_eV": -0.9, "upper_mark_eV": -0.1}, "F 2p": {"electrons_per_atom": 5.8, "centre_eV": -1.6, "lower_mark_eV": -2.1, "upper_mark_eV": -1.2}}, "shares_within_0.3_eV_of_the_valence_band_top_percent": {"Br 4p": 98, "F 2p": 1, "the rest": 1}, "shares_within_0.3_eV_of_the_conduction_band_bottom_percent": {"Br 4p": 1, "F 2p": 1, "the rest": 98}, "shares_of_the_highest_filled_state_percent": {"Br 4p": 98, "F 2p": 1, "the rest": 1}, "shares_of_the_lowest_empty_state_percent": {"the rest": 100}}, "structure": {"cell": {"a": 4.336, "c": 6.77}, "sites": [["K", "2g", 0, 0, 0.2381], ["Na", "1c", 0.5, 0.5, 0], ["Br", "1d", 0.5, 0.5, 0.5], ["F", "2f", 0, 0.5, 0]], "relaxed_in": "r²SCAN", "starting_structure": "a calculated one from the Alexandria database"}, "ground_state": {"method": "r²SCAN", "program": "our DFT code", "energy_above_hull_meV_per_atom": 33, "magnetic_order": "none"}, "notes_on_the_results": {"notes": ["The highest energy at which K 3p holds most of the states is −11.05 eV, and the next band begins 8.50 eV above that.", "The rest of the states lies in shells that aren't named, such as most elements' outer s, or in no orbital, as between the atoms. At the conduction-band bottom it is so large that the named shells are a poor description. Most metals' empty p shells aren't projected on, so their neighbours' counts and shares take in part of that weight."]}, "run_times": {"this_property": ["Our DFT code, r²SCAN single point with density of states (6 atoms, 144 k-points, 1,352-point k-mesh for the density of states): 21 s on 4 vCPUs (Intel Xeon)."]}}